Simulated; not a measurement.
{"material": "amorphous SiO₂/largely crystalline HfO₂ with an oxide layer of 75% P and 25% Al", "family": "dipole layers between amorphous silica and largely crystalline hafnia", "design": {"dopant": "P", "codopant": "Al", "share": 25}, "added_cations_1e14_per_cm2": {"Al": 1.81, "P": 5.44}, "method": "Learned potentials made this structure. NEP89 quenched the two films, and PET-MAD relaxed them, and then, with every mass set to 25 u, melted the middle of the stack at 5000 K, held it at 3200 K for 4.5 ps, cooled it to 1400 K in 9 ps and then to 100 K, and relaxed it. r²SCAN at 500 eV (PAW, Γ point, dipole correction) then relaxed it for up to 12 steps, towards 0.12 eV/Å. Atoms tagged 0 stayed where the potentials put them, and those tagged 2 moved as one body. The undoped stacks' and crystalline oxides' values were calculated beforehand in the DFT code, with the same PAW files. A threshold shift is the vacuum step of a blank, which is the same stack with a layer of HfO₂, less this stack's. In trials with P alone, no chain of bonds joined the silica to the hafnia in 3 of 16 cells. The shift of such a cell is that of two separate faces with the oxide between them, and not of a bonded gate stack.", "check_against_measurements": "This method missed its check: for six elements, differences between mean shifts were 0.32 V off, where 0.25 was allowed and predicting no change gives 0.44. That supports a large change's direction, and not its size. The other quantities are unchecked. Measured with Al alone, in other stacks: +40 mV for each 10¹⁴/cm² (Suarez-Segovia et al., IEEE Electron Device Letters), and +0.12 V for 0.56 nm of its oxide (Zheng et al., IEEE Transactions on Electron Devices, 2022). No measured shift was compared for P.", "limits": "There is no silicon channel, gate metal or fixed charge, and the layer was put at the interface by hand. The potentials have no explicit long-range electrostatics. PET-MAD's energies favour large dipoles more than r²SCAN's do, so it probably exaggerates differences between layers. The slab's free faces can set its gap. The melt's height is fixed by an assumed volume for each oxide, which the added thickness mostly repeats.", "note": "This is one small glass. Its step scatters from glass to glass by 0.6 to 1.2 V, depending on the layer, so only the mean of many is a prediction. A state's shares are as the DFT code divides it among the atoms, and another division would give other shares.", "zero_of_the_shifts": "The blank only adds HfO₂ to HfO₂, which should shift nothing, yet its vacuum step lies 0.26 ± 0.05 V from that of the stack with no layer, for an unknown cause. So the zero of these shifts is unsure by about that much, and those from the blank were mostly more negative than the measured ones.", "threshold_shift_of_all_cells_V": {"mean": -0.291, "standard_error": 0.093, "cells": 126, "mean_from_the_stack_with_no_layer": -0.027}, "r2SCAN": {"vacuum_step_hafnia_less_silica_eV": -0.023, "slab_gap_eV": 4.329, "highest_filled_state_shares": {"Si": 0.0, "O": 0.95, "Hf": 0.05, "P": 0.0, "Al": 0.0}, "lowest_empty_state_shares": {"Si": 0.22, "O": 0.74, "Hf": 0.02, "P": 0.01, "Al": 0.01}, "threshold_shift_V": -1.583, "largest_force_left_eV_per_angstrom": 0.076, "dopants": {"Al": {"effective_coordination_number": 3.93, "oxygen_bond_angstrom": 1.753, "share_of_its_oxygens_on_Si": 0.12, "share_of_its_oxygens_on_Hf": 0.12}, "P": {"effective_coordination_number": 3.94, "oxygen_bond_angstrom": 1.532, "share_of_its_oxygens_on_Si": 0.17, "share_of_its_oxygens_on_Hf": 0.52}}, "Si_O_Si_bridges": 45, "oxygens_on_one_Si": 6, "O_O_bonds": 0}, "structure_from_the_learned_potentials": {"cell_angstrom": [10.5, 10.5, 30.0], "elements": "Si Si O O Si O O Si O Si Si Si O O O O Si Si O O O O Si O O O O O Si O Si O O O O O Si O Si O Si O O O O O O O O O Si O Si Si Si Si O Si O O O O O Si Si O O O O O O Si O Hf O Hf O O O O O O O O O Hf O Hf Hf O O O O O O Hf Hf O Hf Hf O O O O O O Hf Hf O Hf Hf Hf O O Hf O Hf O O Hf O Hf O O Hf Hf O Hf O O O O O O Hf O O O O Hf O Hf O O O O O O P O O O O P Al P P O Al P P O O O O O O O O O", "tags": "01100001000110100010110101011010010101101011100000010111000111101101010122212111112121121221121211112112222111212221222222221211222111221122111111111111111111111111111111", "positions_angstrom": [[4.136, 7.156, 6.304], [7.768, 0.632, 11.454], [6.793, 3.022, 12.929], [8.192, 3.64, 8.622], [0.783, 10.255, 5.956], [3.46, 0.611, 8.988], [5.888, 6.121, 8.523], [3.561, 6.5, 11.474], [10.328, 5.417, 7.901], [1.398, 2.364, 6.45], [1.23, 7.497, 5.875], [7.7, 5.882, 11.941], [8.337, 9.718, 10.893], [1.045, 3.868, 6.026], [2.672, 2.769, 10.12], [9.166, 0.664, 8.821], [3.33, 0.616, 7.381], [4.938, 7.411, 8.92], [3.942, 6.09, 13.024], [4.761, 0.127, 6.842], [7.434, 1.624, 15.008], [8.565, 5.947, 13.289], [5.347, 4.935, 7.501], [4.28, 2.139, 12.927], [4.253, 4.158, 8.41], [6.164, 0.701, 11.821], [7.31, 9.97, 7.057], [0.859, 6.189, 10.031], [8.965, 8.228, 10.656], [4.71, 5.647, 6.185], [8.508, 3.316, 10.143], [0.608, 2.029, 7.831], [0.932, 1.259, 5.321], [1.009, 0.702, 10.059], [3.703, 7.352, 7.863], [3.405, 5.098, 10.721], [5.804, 9.42, 7.126], [5.213, 3.121, 10.725], [9.815, 5.002, 13.734], [8.168, 1.87, 6.676], [10.442, 1.58, 9.222], [9.794, 10.191, 6.552], [8.634, 1.115, 12.737], [7.703, 1.96, 10.49], [2.203, 7.297, 11.8], [0.265, 6.257, 5.432], [1.03, 7.616, 7.505], [5.348, 8.243, 6.057], [2.071, 10.156, 6.974], [5.714, 8.797, 8.629], [7.937, 3.423, 7.049], [10.065, 2.85, 10.164], [8.584, 0.428, 7.3], [2.543, 1.167, 10.152], [3.926, 3.788, 9.964], [0.741, 6.659, 11.587], [6.418, 3.913, 6.872], [10.377, 4.962, 6.339], [2.784, 7.264, 5.447], [4.498, 7.394, 10.49], [10.164, 7.876, 11.716], [8.129, 4.578, 11.072], [9.249, 3.462, 13.844], [0.256, 6.779, 8.67], [5.681, 2.264, 12.034], [7.776, 7.176, 10.986], [2.973, 2.084, 6.751], [9.572, 7.849, 9.18], [0.846, 8.879, 5.105], [0.415, 5.374, 12.54], [8.918, 4.305, 6.094], [8.073, 2.313, 13.722], [3.555, 0.325, 24.831], [10.175, 7.323, 23.367], [6.041, 2.074, 23.067], [8.613, 5.572, 20.762], [6.039, 5.572, 23.074], [10.203, 5.525, 19.416], [5.758, 4.016, 17.316], [4.169, 5.695, 18.794], [2.319, 4.107, 20.606], [2.01, 1.198, 13.411], [0.79, 9.071, 23.075], [10.324, 0.692, 15.193], [0.788, 5.574, 23.081], [0.7, 7.21, 15.85], [1.889, 9.39, 19.812], [2.262, 2.074, 24.459], [3.649, 9.009, 15.09], [8.804, 3.822, 24.836], [8.765, 2.078, 22.872], [3.757, 2.617, 16.785], [2.179, 7.815, 14.75], [3.518, 2.08, 22.875], [5.299, 7.901, 14.03], [10.175, 3.823, 23.364], [3.554, 2.26, 20.775], [2.635, 10.5, 15.775], [0.651, 3.654, 19.624], [8.443, 2.081, 20.767], [6.04, 9.072, 23.072], [1.163, 7.141, 17.684], [10.008, 3.725, 21.304], [3.516, 9.071, 22.879], [3.553, 3.823, 24.834], [8.762, 5.572, 22.879], [2.261, 5.572, 24.464], [3.686, 8.947, 20.656], [4.788, 7.345, 21.262], [0.694, 7.473, 19.595], [2.261, 9.072, 24.462], [0.454, 0.296, 19.486], [8.804, 0.326, 24.826], [8.802, 7.323, 24.837], [7.51, 9.071, 24.46], [9.996, 7.339, 21.3], [10.178, 0.323, 23.359], [6.363, 3.822, 24.885], [3.512, 5.572, 22.877], [7.512, 2.074, 24.456], [3.552, 7.322, 24.832], [4.928, 0.324, 23.361], [6.365, 0.325, 24.885], [1.112, 3.821, 24.891], [3.766, 5.591, 20.715], [7.51, 5.572, 24.462], [10.388, 5.547, 15.127], [4.873, 5.814, 17.024], [1.115, 0.324, 24.885], [1.112, 7.325, 24.895], [6.362, 7.324, 24.888], [1.631, 3.707, 17.79], [4.289, 0.339, 21.158], [9.783, 9.004, 19.307], [4.924, 3.823, 23.36], [8.764, 9.069, 22.877], [4.748, 3.853, 21.312], [2.367, 7.089, 20.584], [0.79, 2.075, 23.072], [4.925, 7.321, 23.361], [7.508, 0.307, 20.509], [8.429, 9.024, 20.787], [7.578, 7.246, 20.449], [9.983, 0.32, 21.263], [1.75, 2.89, 15.462], [9.782, 2.095, 19.233], [5.511, 5.6, 14.967], [4.927, 9.101, 18.892], [3.386, 0.865, 12.894], [6.276, 7.324, 17.575], [4.617, 2.535, 19.086], [8.487, 10.477, 16.856], [3.091, 4.967, 16.192], [5.365, 8.554, 17.548], [1.528, 1.164, 15.119], [9.91, 10.258, 16.349], [5.294, 6.422, 13.727], [6.194, 5.937, 12.533], [6.959, 0.58, 16.298], [5.085, 2.702, 17.676], [2.5, 3.614, 16.564], [5.814, 9.629, 16.5], [7.606, 3.868, 20.412], [4.101, 7.912, 16.813], [4.121, 10.224, 13.531], [0.411, 0.064, 17.458], [9.986, 8.795, 15.857], [5.989, 1.559, 17.334], [3.224, 0.447, 11.42], [1.808, 1.745, 19.903]]}, "structure_after_r2SCAN": {"cell_angstrom": [10.5, 10.5, 30.0], "elements": "Si Si O O Si O O Si O Si Si Si O O O O Si Si O O O O Si O O O O O Si O Si O O O O O Si O Si O Si O O O O O O O O O Si O Si Si Si Si O Si O O O O O Si Si O O O O O O Si O Hf O Hf O O O O O O O O O Hf O Hf Hf O O O O O O Hf Hf O Hf Hf O O O O O O Hf Hf O Hf Hf Hf O O Hf O Hf O O Hf O Hf O O Hf Hf O Hf O O O O O O Hf O O O O Hf O Hf O O O O O O P O O O O P Al P P O Al P P O O O O O O O O O", "tags": "01100001000110100010110101011010010101101011100000010111000111101101010122212111112121121221121211112112222111212221222222221211222111221122111111111111111111111111111111", "positions_angstrom": [[4.136, 7.156, 6.304], [7.893, 0.62, 11.499], [6.889, 2.935, 13.01], [8.192, 3.64, 8.622], [0.783, 10.255, 5.956], [3.46, 0.611, 8.988], [5.888, 6.121, 8.523], [3.683, 6.478, 11.549], [10.328, 5.417, 7.901], [1.398, 2.364, 6.45], [1.23, 7.497, 5.875], [7.823, 5.858, 12.016], [8.474, 9.714, 10.937], [1.045, 3.868, 6.026], [2.748, 2.753, 10.167], [9.166, 0.664, 8.821], [3.33, 0.616, 7.381], [4.938, 7.411, 8.92], [4.104, 6.162, 13.105], [4.761, 0.127, 6.842], [7.685, 1.547, 15.104], [8.703, 5.934, 13.354], [5.347, 4.935, 7.501], [4.402, 2.011, 12.95], [4.253, 4.158, 8.41], [6.286, 0.645, 11.832], [7.31, 9.97, 7.057], [0.95, 6.208, 9.998], [9.047, 8.206, 10.711], [4.71, 5.647, 6.185], [8.564, 3.327, 10.143], [0.608, 2.029, 7.831], [0.932, 1.259, 5.321], [1.031, 0.702, 10.061], [3.703, 7.352, 7.863], [3.563, 5.056, 10.818], [5.804, 9.42, 7.126], [5.304, 3.06, 10.748], [9.969, 4.999, 13.786], [8.168, 1.87, 6.676], [10.46, 1.568, 9.222], [9.794, 10.191, 6.552], [8.767, 1.105, 12.774], [7.802, 1.961, 10.545], [2.292, 7.218, 11.861], [0.265, 6.257, 5.432], [1.03, 7.616, 7.505], [5.348, 8.243, 6.057], [2.071, 10.156, 6.974], [5.714, 8.797, 8.629], [7.937, 3.423, 7.049], [10.121, 2.87, 10.128], [8.584, 0.428, 7.3], [2.57, 1.154, 10.186], [4.014, 3.759, 10.0], [0.837, 6.607, 11.579], [6.418, 3.913, 6.872], [10.377, 4.962, 6.339], [2.784, 7.264, 5.447], [4.539, 7.385, 10.497], [10.278, 7.838, 11.718], [8.225, 4.58, 11.094], [9.367, 3.464, 13.903], [0.256, 6.779, 8.67], [5.792, 2.203, 12.067], [7.859, 7.174, 11.085], [2.973, 2.084, 6.751], [9.581, 7.822, 9.206], [0.846, 8.879, 5.105], [0.487, 5.308, 12.498], [8.918, 4.305, 6.094], [8.217, 2.283, 13.793], [4.176, 0.233, 25.145], [10.796, 7.23, 23.681], [6.662, 1.981, 23.381], [9.239, 5.464, 21.083], [6.66, 5.48, 23.388], [10.824, 5.41, 19.739], [6.196, 3.946, 17.451], [4.744, 5.625, 19.044], [2.946, 4.013, 20.898], [2.176, 1.124, 13.566], [1.411, 8.979, 23.389], [10.708, 0.625, 15.431], [1.408, 5.481, 23.394], [1.059, 7.101, 16.07], [2.486, 9.279, 20.043], [2.883, 1.981, 24.773], [4.032, 8.97, 15.251], [9.425, 3.729, 25.15], [9.385, 1.986, 23.185], [4.226, 2.482, 17.033], [2.561, 7.75, 15.031], [4.138, 1.988, 23.189], [5.598, 7.865, 14.102], [10.796, 3.73, 23.678], [4.166, 2.167, 21.081], [3.067, 10.488, 15.917], [1.26, 3.538, 19.96], [9.061, 1.98, 21.096], [6.661, 8.98, 23.386], [1.58, 6.994, 17.884], [10.624, 3.627, 21.627], [4.137, 8.978, 23.192], [4.174, 3.73, 25.147], [9.383, 5.48, 23.193], [2.882, 5.479, 24.778], [4.269, 8.853, 20.936], [5.384, 7.266, 21.551], [1.28, 7.364, 19.854], [2.882, 8.979, 24.776], [1.043, 0.198, 19.767], [9.425, 0.233, 25.14], [9.423, 7.23, 25.151], [8.131, 8.979, 24.774], [10.637, 7.257, 21.595], [10.799, 0.231, 23.672], [6.983, 3.729, 25.199], [4.133, 5.48, 23.191], [8.133, 1.981, 24.77], [4.173, 7.23, 25.146], [5.549, 0.231, 23.675], [6.986, 0.232, 25.199], [1.733, 3.729, 25.205], [4.386, 5.5, 21.01], [8.131, 5.479, 24.776], [10.645, 5.563, 15.125], [5.296, 5.748, 17.237], [1.736, 0.231, 25.199], [1.733, 7.232, 25.209], [6.983, 7.231, 25.202], [2.12, 3.526, 18.071], [4.888, 0.24, 21.438], [10.383, 8.904, 19.596], [5.545, 3.73, 23.674], [9.385, 8.976, 23.191], [5.365, 3.758, 21.613], [2.978, 6.985, 20.821], [1.411, 1.982, 23.386], [5.546, 7.228, 23.675], [8.137, 0.2, 20.845], [9.064, 8.919, 21.109], [8.215, 7.141, 20.759], [10.624, 0.208, 21.562], [2.209, 2.805, 15.704], [10.383, 1.994, 19.561], [5.681, 5.565, 15.05], [5.409, 9.02, 19.056], [3.49, 0.746, 12.937], [6.713, 7.295, 17.643], [5.14, 2.527, 19.325], [8.867, 10.417, 17.029], [3.526, 4.846, 16.491], [5.771, 8.5, 17.685], [1.897, 1.112, 15.32], [10.319, 10.204, 16.603], [5.48, 6.387, 13.813], [6.321, 5.832, 12.6], [7.347, 0.517, 16.453], [5.567, 2.633, 17.899], [2.97, 3.474, 16.835], [6.163, 9.594, 16.613], [8.23, 3.767, 20.744], [4.488, 7.863, 16.998], [4.202, 10.05, 13.491], [0.801, 0.038, 17.714], [10.429, 8.734, 16.132], [6.486, 1.494, 17.579], [3.216, 0.406, 11.454], [2.409, 1.638, 20.231]]}, "run_times": ["melt and quench of 2 cells with the learned potential PET-MAD, 64 runs (170 atoms): 2,314 to 6,516 s each on 4 vCPUs (AMD EPYC, Intel Xeon).", "r²SCAN relaxation, 128 runs (170 atoms): 113 to 1,440 s each on 16 vCPUs (AMD EPYC, Intel Xeon).", "HSE06 single point, 3 runs (170 atoms): 576 to 967 s each on 16 vCPUs (AMD EPYC, Intel Xeon)."]}